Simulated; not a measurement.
{"formula": "ZrNbB4", "space_group": "Immm", "property": "plasma frequency and Fermi velocity", "method": {"name": "r²SCAN", "program": "The DFT code and BoltzTraP2 26.3.1", "known_error": "In our tests on 28 metals, its plasma frequencies missed the measured ones by 13% in the median and were mostly too high, most of all in the magnets Fe and FeSn, at 1.7 and 2.6 times the measured."}, "notes": ["BoltzTraP2 interpolated the bands from 1408 irreducible k-points. The sums over the Fermi surface are at 300 K, without spin–orbit coupling. The plasma frequency is Drude's, unscreened. All electrons are taken to have one mean free path λ, which isn't calculated. Correlations that make electrons heavier are left out."], "caution": "The crystal's structure or ground state is in some doubt; see the notes after the results.", "structure": {"cell": {"a": 3.137, "b": 5.42, "c": 6.866}, "sites": [["Zr", "2a", 0, 0, 0], ["Nb", "2c", 0.5, 0.5, 0], ["B", "8l", 0, 0.3338, 0.2492]], "relaxed_in": "r²SCAN", "starting_structure": "a calculated one from the Open Quantum Materials Database"}, "values": {"plasma_frequency_eV": 6.7, "rms_fermi_velocity_1e5_m_per_s": 8.34, "resistivity_times_mean_free_path_1e-16_ohm_m2": 9.61, "lowest_plasma_frequency_eV": 6.24, "highest_plasma_frequency_eV": 7.12, "resistivity_times_mean_free_path_along_best_axis_1e-16_ohm_m2": 8.88, "resistivity_times_mean_free_path_along_worst_axis_1e-16_ohm_m2": 10.5}, "ground_state": {"method": "r²SCAN", "program": "dft", "energy_above_hull_meV_per_atom": 6, "magnetic_order": "none"}, "notes_on_the_results": {"notes": ["The plasma frequency is 7.12 eV along b, 6.72 along c and 6.24 along a, with a root mean square of 6.70. On their own k-mesh, these sums have 0.24 states per eV and atom at the Fermi level.", "The resistivity times λ is 8.88 × 10⁻¹⁶ Ω m² along b, 9.56 along c and 10.5 along a, with a harmonic mean of 9.61.", "The remaining notes are on the crystal's structure and ground state.", "The crystal lies 6 meV per atom above another structure of this formula, one from the Materials Project in space group P6/mmm."]}, "run_times": {"this_property": ["r²SCAN single point with band energies, 3 runs (6 atoms, 800 k-points): from 14 s (bands at 200 k-points) to 17 s (bands at 320 k-points) on 4 vCPUs (Intel Xeon), summing to 47 s.", "r²SCAN single point with band energies, 2 runs (6 atoms, 800 k-points): 4 s (bands at 561 k-points) and 26 s (bands at 1,408 k-points) on 16 vCPUs.", "BoltzTraP2, band interpolation and Boltzmann transport, 3 runs (6 atoms): from 8 s (4 bands, 200 irreducible k-points) to 13 s (5 bands, 1,408 irreducible k-points) on 4 vCPUs (AMD EPYC), summing to 32 s.", "Together these used 13 vCPU-minutes."]}}